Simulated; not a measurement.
{"formula": "CoNb4Te4", "space_group": "Pbam", "property": "relaxed structure and formation energy", "method": {"name": "r²SCAN+rVV10", "program": "dft", "known_error": "On crystals of molecules or chains in our tests, it missed measured formation enthalpies by 0.07 eV per atom and volumes by 3% on average. Its competing phases and elements may have used any of our builds. Put on one zero, their energies agreed within 0.13 meV per atom in nine of ten, but about one magnetic run in fifty ended in another state."}, "notes": ["The values with spin–orbit coupling rest on a further run, with no atom moved and the spins started along c. All the others leave it out.", "The hull is built from a list of measured and predicted phases of these elements, in the same method. Most of those were relaxed by a learned potential and then loosely by DFT, which in a few left the potential's cell as it was.", "In our tests the cohesive energies of 22 transition metals missed by 0.4 eV per atom on average, and a compound carries its elements' errors in proportion.", "The states at the Fermi level are averaged over about 0.1 eV.", "A label such as Nb1 counts that element's sites, in the structure's order.", "The formation energy is relative to ferromagnetic fcc Co (lower in r²SCAN+rVV10 than its usual form), bcc Nb and trigonal Te.", "Our list of phases has no other structure of this formula, so none was compared.", "r²SCAN+rVV10 can give a metal moments that are too large, or that the real one lacks, and can choose the wrong order."], "values": {"formation_energy_eV_per_atom": -0.483, "energy_above_hull_meV_per_atom": 0, "cohesive_energy_eV_per_atom": 5.16, "band_gap_eV": 0.0, "states_at_fermi_level_per_eV_per_atom": 0.48, "unenhanced_sommerfeld_coefficient_mJ_per_K2_per_mol_of_atoms": 1.13, "density_g_per_cm3": 6.68, "volume_Å3_per_atom": 25.99, "magnetic_order": "antiferromagnetic", "kind_of_order_is_decided_in_this_method": true, "net_moment_μB_per_formula_unit": 0.0, "formation_energy_with_spin_orbit_eV_per_atom": -0.481, "band_gap_with_spin_orbit_eV": 0.0, "states_at_fermi_level_with_spin_orbit_per_eV_per_atom": 0.53, "dimensions_of_bonding": 1, "is_polar": false, "nearest_neighbours_Å": {"Co–Co": 2.41, "Co–Nb": 2.6, "Nb–Te": 2.82}, "neighbours": {"Co": "2 Co at 2.41 Å and 8 Nb (2 at 2.60, 2 at 2.61 and 4 at 2.62 Å)", "Nb1, Nb2, Nb3 and Nb4": "2 Co at 2.60 to 2.62 Å, 4 Te at 2.82 to 2.93 Å and 6 Nb at 2.98 to 3.30 Å", "Te1, Te2, Te3 and Te4": "4 Nb at 2.82 to 2.93 Å"}, "lowest_mixture_of_other_formulas": [{"formula": "Nb3Te4", "space_group": "P6_3/m", "share_of_atoms": 0.778, "formation_energy_eV_per_atom": -0.561, "structure_is_from": "the Materials Project"}, {"formula": "NbCo", "space_group": "Pm-3m", "share_of_atoms": 0.222, "formation_energy_eV_per_atom": -0.124, "structure_is_from": "the Materials Project"}], "energy_above_that_mixture_meV_per_atom": -19}, "structure": {"cell": {"a": 10.575, "b": 18.343, "c": 4.823}, "sites": [["Co", "4e", 0, 0, 0.25], ["Nb", "4g", 0.0649, 0.1204, 0], ["Nb", "4g", 0.2108, 0.964, 0], ["Nb", "4h", 0.1031, 0.8892, 0.5], ["Nb", "4h", 0.1942, 0.06, 0.5], ["Te", "4g", 0.1673, 0.6022, 0], ["Te", "4g", 0.1746, 0.8114, 0], ["Te", "4h", 0.1069, 0.2065, 0.5], ["Te", "4h", 0.142, 0.4365, 0.5]], "relaxed_in": "r²SCAN+rVV10", "before_relaxation": {"source": "a calculated one from the Materials Cloud three-dimensional crystals database, as copied in the data set Massive Atomic Diversity", "space_group": "Pbam", "cell": {"a": 10.445, "b": 17.957, "c": 4.778}, "sites": [["Co", "4e", 0, 0, 0.25], ["Nb", "4g", 0.0664, 0.1215, 0], ["Nb", "4g", 0.2112, 0.9623, 0], ["Nb", "4h", 0.1024, 0.8874, 0.5], ["Nb", "4h", 0.1959, 0.0597, 0.5], ["Te", "4g", 0.1636, 0.6025, 0], ["Te", "4g", 0.1736, 0.8069, 0], ["Te", "4h", 0.1112, 0.2091, 0.5], ["Te", "4h", 0.1386, 0.434, 0.5]]}}, "notes_on_the_results": {"notes": ["DFT reaches this structure both by itself and after a learned potential has taken the relaxation's first steps. No distortion of lower symmetry was looked for, except any that an order of spins or orbitals brings, so the crystal may be unstable against one.", "Through its 4 Te, each Nb shares edges with 4 Nb, and corners with 4 Nb (Nb–Te–Nb 70 to 112°). That count leaves out Co.", "The strongest bonds, judged by their lengths, form chains, and the shortest contact between those is Te–Te at 3.80 Å."]}, "run_times": {"relaxation_and_ground_state": ["The learned potential PET-OMat, first guess at the structure, which DFT may not use (36 atoms): 16 s on 4 vCPUs (AMD EPYC).", "r²SCAN+rVV10 single point, 2 runs (36 atoms, spin-polarised): 4.1 min (12 k-points) and 7.0 min (8 k-points) on 4 vCPUs.", "r²SCAN+rVV10 relaxation, 5 runs (36 atoms): from 30 s (16 k-points, 4 steps) to 3.2 min (36 k-points, spin-polarised, 10 steps) on 16 vCPUs (AMD EPYC), summing to 8.7 min.", "r²SCAN+rVV10 relaxation (36 atoms, 16 k-points, 4 steps): 1.8 min on 4 vCPUs (Intel Xeon Platinum 8488C).", "r²SCAN+rVV10 single point, 29 runs: from 21 s (36 atoms, 60 k-points, light settings) to 4.5 min (36 atoms, 60 k-points, spin-polarised, light settings) on 16 vCPUs (AMD EPYC), summing to 58 min.", "r²SCAN+rVV10 relaxation, 14 runs: from 79 s (36 atoms, 112 k-points, 4 steps) to 19 min (72 atoms, 24 k-points, spin-polarised, 9 steps) on 16 vCPUs (AMD EPYC), summing to 90 min.", "r²SCAN+rVV10 single point with band energies (36 atoms, 112 k-points, bands at 81 k-points, spin-polarised): 6.3 min on 16 vCPUs (AMD EPYC).", "r²SCAN+rVV10 single point with density of states (36 atoms, 30 k-points, 240-point k-mesh for the density of states, spin-polarised): 3.9 min on 16 vCPUs (AMD EPYC).", "r²SCAN+rVV10+SOC single point with density of states (36 atoms, 30 k-points, 240-point k-mesh for the density of states): 12 min on 16 vCPUs (AMD EPYC).", "Together these used 48 vCPU-hours."]}}